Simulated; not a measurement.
{"formula": "ScNi2Pt", "space_group": "P4/mmm", "property": "relaxed structure and formation energy", "method": {"name": "r²SCAN", "program": "dft", "known_error": "On magnetic metals in our tests, it missed measured formation enthalpies by 0.08 eV per atom and volumes by 2% on average. Its competing phases and elements may have used any of our builds. Put on one zero, their energies agreed within 0.13 meV per atom in nine of ten, but about one magnetic run in fifty ended in another state."}, "notes": ["A learned potential took the relaxation's first steps, and DFT finished it. No distortion of lower symmetry was looked for, except any that an order of spins or orbitals brings, so the crystal may be unstable against one.", "The values with spin–orbit coupling rest on a further run, with no atom moved and the spins started along c. All the others leave it out.", "The hull is built from a list of measured and predicted phases of these elements, in the same method. Most of those were relaxed by a learned potential and then loosely by DFT, which in a few left the potential's cell as it was.", "In our tests the cohesive energies of 22 transition metals missed by 0.4 eV per atom on average, and a compound carries its elements' errors in proportion.", "The states at the Fermi level are averaged over about 0.1 eV.", "The formation energy is relative to hcp Sc (ferromagnetic in r²SCAN, unlike the real metal; the moments lower that metal by about 40 meV per Sc atom), ferromagnetic fcc Ni and fcc Pt.", "Our list of phases has no other structure of this formula, so none was compared.", "r²SCAN can give a metal moments that are too large, or that the real one lacks, and can choose the wrong order."], "structure": {"cell": {"a": 3.801, "c": 3.769}, "sites": [["Sc", "1a", 0, 0, 0], ["Ni", "2e", 0, 0.5, 0.5], ["Pt", "1c", 0.5, 0.5, 0]], "relaxed_in": "r²SCAN", "before_relaxation": {"source": "a calculated one from the Alexandria database", "space_group": "P4/mmm", "cell": {"a": 3.838, "c": 3.798}, "sites": [["Sc", "1a", 0, 0, 0], ["Ni", "2e", 0, 0.5, 0.5], ["Pt", "1c", 0.5, 0.5, 0]]}}, "values": {"formation_energy_eV_per_atom": -0.682, "energy_above_hull_meV_per_atom": 0, "cohesive_energy_eV_per_atom": 5.44, "band_gap_eV": 0.0, "states_at_fermi_level_per_eV_per_atom": 0.59, "unenhanced_sommerfeld_coefficient_mJ_per_K2_per_mol_of_atoms": 1.39, "density_g_per_cm3": 10.9, "volume_Å3_per_atom": 13.61, "magnetic_order": "ferromagnetic", "kind_of_order_is_decided_in_this_method": true, "net_moment_μB_per_formula_unit": 0.66, "formation_energy_with_spin_orbit_eV_per_atom": -0.673, "band_gap_with_spin_orbit_eV": 0.0, "states_at_fermi_level_with_spin_orbit_per_eV_per_atom": 0.58, "dimensions_of_bonding": 3, "is_polar": false, "nearest_neighbours_Å": {"Ni–Pt": 2.68, "Sc–Ni": 2.68}, "neighbours": {"Sc": "8 Ni at 2.68 Å and 4 Pt at 2.69 Å [cuboctahedron]", "Ni": "4 Sc at 2.68 Å, 4 Pt at 2.68 Å and 4 Ni at 2.69 Å [cuboctahedron]", "Pt": "8 Ni at 2.68 Å and 4 Sc at 2.69 Å [cuboctahedron]"}, "shortest_distances_of_other_pairs_Å": {"Sc–Sc": 3.77, "Pt–Pt": 3.77}, "lowest_mixture_of_other_formulas": [{"formula": "Sc2NiPt3", "space_group": "Cmmm", "share_of_atoms": 0.5, "formation_energy_eV_per_atom": -1.08, "structure_is_by_analogy": true}, {"formula": "ScNi4", "space_group": "C2/m", "share_of_atoms": 0.417, "formation_energy_eV_per_atom": -0.329, "structure_is_by_analogy": true}, {"formula": "Ni", "share_of_atoms": 0.083}], "energy_above_that_mixture_meV_per_atom": -4}, "notes_on_the_results": {"notes": ["The relaxed crystal is itself among the listed phases, one from Alexandria."]}, "run_times": {"relaxation_and_ground_state": ["The learned potential PET-OMat, first guess at the structure, which DFT may not use (4 atoms): 11 s on 4 vCPUs (AMD EPYC).", "r²SCAN single point, 6 runs: from 5 s (4 atoms, 864 k-points, light settings) to 26 s (8 atoms, 432 k-points, spin-polarised, light settings) on 4 vCPUs (AMD EPYC), summing to 77 s.", "r²SCAN single point (16 atoms, 256 k-points, spin-polarised, light settings): 16 s on 16 vCPUs (AMD EPYC).", "r²SCAN relaxation, 2 runs (4 atoms, 686 k-points): 9 s (6 steps) and 15 s (spin-polarised, 5 steps) on 4 vCPUs (AMD EPYC).", "r²SCAN relaxation, 2 runs (4 atoms, 3,920 k-points): 12 s (5 steps) and 14 s (spin-polarised, 4 steps) on 16 vCPUs (AMD EPYC).", "r²SCAN single point, 6 runs (spin-polarised, light settings): from 31 s (8 atoms, 432 k-points) to 3.4 min (16 atoms, 6×6×6 k-mesh) on 4 vCPUs (AMD EPYC), summing to 11 min.", "r²SCAN single point with band energies (4 atoms, 3,920 k-points, bands at 322 k-points, spin-polarised): 11 s on 16 vCPUs (AMD EPYC).", "r²SCAN single point with density of states (4 atoms, 2,662 k-points, spin-polarised): 27 s on 4 vCPUs (AMD EPYC).", "r²SCAN+SOC single point with density of states (4 atoms, 2,662 k-points): 27 s on 16 vCPUs (AMD EPYC).", "Together these used 74 vCPU-minutes."]}}